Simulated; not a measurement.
{"formula": "MgGeP2", "space_group": "P-4m2", "property": "phonon spectrum", "method": {"name": "harmonic phonons by finite displacements in r²SCAN", "program": "The DFT code for the forces and phonopy 4.13 for the interpolation, with our own scripts for the force constants and sums", "known_error": "In our tests of r²SCAN on insulators without moments, the highest optical frequency at Γ, without any longitudinal shift, was typically 1.3% from the measured one (91 crystals) and the entropy at 298 K 1.2% (62), with nine in ten within about 6 and 4%, but one soft polar mode was 30% too low."}, "notes": ["The force constants are from frozen waves at 7 distinct wavevectors, on a superlattice that is at least 10 Å across.", "The LO–TO splitting is from Born charges and ε∞ found by perturbation theory with r²SCAN.", "The optical frequencies at Γ are without the shift of the longitudinal modes.", "The sums over the modes are given whether or not the crystal survives to each temperature, and leave out anharmonicity and thermal expansion.", "An instability between the calculated wavevectors could be missed, as could a weak one to a uniform strain.", "The Debye temperature is that of a Debye spectrum with the same mean frequency, and can lie far from the usual one, which rests on the sound waves.", "The dispersion's lines are in the reciprocal axes of the conventional cell, and run from Γ up to the wave that doubles the primitive cell. A point with * is interpolated, which is least sure for the lowest branches, and can make a real mode imaginary. At ζ = 0 the longitudinal modes have their shift for that direction."], "structure": {"cell": {"a": 3.85, "c": 5.927}, "sites": [["Mg", "1a", 0, 0, 0], ["Ge", "1c", 0.5, 0.5, 0.5], ["P", "2g", 0, 0.5, 0.2693]], "relaxed_in": "r²SCAN", "starting_structure": "a calculated one from the Materials Project"}, "values": {"has_imaginary_modes": false, "highest_frequency_cm-1": 438, "optical_frequencies_at_gamma_cm-1": [108, 108, 322, 325, 325, 361, 362, 362, 391], "highest_longitudinal_frequency_at_gamma_cm-1": 438, "frequencies_at_zone_boundary_cm-1": {"Z": [64, 64, 110, 110, 142, 245, 325, 325, 356, 356, 403, 430], "R": [66, 80, 85, 110, 256, 285, 320, 331, 337, 358, 379, 390], "X": [78, 102, 126, 169, 205, 242, 315, 320, 352, 352, 386, 404], "M": [108, 126, 130, 130, 275, 275, 314, 317, 321, 377, 377, 381], "A": [123, 158, 170, 170, 248, 248, 285, 301, 335, 369, 369, 396]}, "dispersion_cm-1": {"(ζ, 0, 0)": {"ζ = 0": [0, 0, 0, 108, 108, 322, 325, 336, 361, 362, 391, 392], "ζ = 1/8*": [28, 39, 68, 109, 128, 310, 325, 329, 361, 363, 389, 394], "ζ = 1/4*": [51, 79, 110, 127, 161, 286, 314, 323, 358, 363, 385, 399], "ζ = 3/8*": [69, 106, 112, 165, 183, 260, 311, 321, 354, 358, 384, 403], "ζ = 1/2": [78, 102, 126, 169, 205, 242, 315, 320, 352, 352, 386, 404]}, "(ζ, ζ, 0)": {"ζ = 0": [0, 0, 0, 108, 108, 322, 325, 336, 361, 362, 391, 392], "ζ = 1/8*": [49, 64, 79, 128, 131, 300, 321, 325, 362, 364, 386, 395], "ζ = 1/4*": [91, 106, 134, 159, 176, 265, 304, 321, 354, 364, 382, 395], "ζ = 3/8*": [109, 123, 137, 144, 239, 266, 309, 316, 335, 370, 383, 387], "ζ = 1/2": [108, 126, 130, 130, 275, 275, 314, 317, 321, 377, 377, 381]}, "(0, 0, ζ)": {"ζ = 0": [0, 0, 0, 108, 108, 325, 325, 325, 361, 362, 362, 438], "ζ = 1/8*": [23, 23, 46, 109, 109, 311, 325, 325, 361, 361, 371, 437], "ζ = 1/4*": [44, 44, 89, 110, 110, 285, 325, 325, 359, 359, 387, 435], "ζ = 3/8*": [58, 58, 110, 110, 125, 258, 325, 325, 357, 357, 399, 431], "ζ = 1/2": [64, 64, 110, 110, 142, 245, 325, 325, 356, 356, 403, 430]}}, "density_of_states": {"bin_width_cm-1": 25, "percent_of_modes": [0, 1, 3, 7, 12, 7, 5, 1, 2, 5, 5, 1, 13, 8, 12, 14, 2, 0]}, "mean_frequency_cm-1": 253, "mean_frequency_by_element_cm-1": {"Mg": 265, "Ge": 184, "P": 282}, "debye_temperature_of_the_mean_frequency_K": 486, "widest_gap_cm-1": 0, "zero_point_energy_meV_per_atom": 47.1, "vibrational_free_energy_meV_per_atom": {"50 K": 47, "100 K": 45, "200 K": 32, "298 K": 11, "600 K": -96, "1000 K": -295}, "vibrational_entropy_J_per_K_mol_atoms": {"50 K": 1.9, "100 K": 6.8, "200 K": 17.0, "298 K": 25.1, "600 K": 41.3, "1000 K": 53.7}, "isochoric_heat_capacity_J_per_K_mol_atoms": {"50 K": 4.2, "100 K": 10.5, "200 K": 18.6, "298 K": 21.7, "600 K": 24.1, "1000 K": 24.6}, "isochoric_specific_heat_at_298_K_J_per_g_K": 0.545, "mean_on_site_force_constant_N_per_m": {"Mg": 118, "Ge": 186, "P": 166}, "rms_displacement_along_one_axis_at_298_K_Å": {"Mg": 0.104, "Ge": 0.088, "P": 0.092}, "rms_displacement_along_one_axis_at_0_K_Å": {"Mg": 0.059, "Ge": 0.042, "P": 0.051}, "rms_displacement_by_axis_at_298_K_Å": {"Mg": {"c": 0.097, "perpendicular to c": 0.107}, "Ge": {"c": 0.089, "perpendicular to c": 0.087}, "P": {"c": 0.087, "perpendicular to c": 0.094}}}, "ground_state": {"method": "r²SCAN", "program": "dft", "energy_above_hull_meV_per_atom": 72, "magnetic_order": "none"}, "notes_on_the_results": {"notes": ["The zone's boundary is listed only where a wave doubles the cell. The softest mode there has 62% of its kinetic energy on Ge and 32% on P, and moves the atoms mostly perpendicular to c. Ge moves furthest.", "The spectrum has no gap wider than 6 cm⁻¹.", "The remaining notes are on the crystal's structure and ground state.", "Another structure of this formula, one from the Materials Project in space group I-42d, lies 68 meV per atom below the crystal.", "At its size, the gap in r²SCAN is typically 20 to 40% too narrow, by our tests, and can be under half the real one."]}, "run_times": {"this_property": ["r²SCAN single point, 7 runs (4 atoms, 576 k-points): 13 to 25 s each on 4 vCPUs (AMD EPYC), summing to 2.6 min.", "r²SCAN single point, 21 runs: from 8 s (8 atoms, 288 k-points) to 18 s (16 atoms, 144 k-points) on 16 vCPUs, summing to 4.2 min.", "r²SCAN DFPT permittivity and Born charges with their ground state (4 atoms, 400 k-points, further k-points of its own for the field's response): 93 s on 4 vCPUs (AMD EPYC).", "phonopy, phonon spectrum and thermal properties from given force constants (4 atoms): 2 s on 4 vCPUs (AMD EPYC).", "phonopy, phonon density of states from given force constants (4 atoms): 2 s on 4 vCPUs (AMD EPYC).", "phonopy, phonon dispersion from given force constants (4 atoms): 2 s on 4 vCPUs (AMD EPYC).", "Together these used 84 vCPU-minutes."]}}